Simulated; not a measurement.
{"material": "amorphous Al₆₀Si₄₀ oxide", "family": "amorphous high-κ oxides", "design": {"base": "Al", "second": "Si", "second_percent": 40, "third": null, "third_percent": 0, "fourth": null, "fourth_percent": 0, "nitrogen": 0}, "nominal_atomic_percent": {"Al": 22.22, "O": 62.96, "Si": 14.81}, "method": "One cell of this glass, which learned potentials quenched from the melt and DFT then relaxed. One cell's values scatter about the glass's. Springs kept the hot anions from pairing. So fast a quench leaves more disorder than a real glass has, and the composition may really crystallise or unmix. VASP then calculated the cells in r²SCAN+rVV10 at one k-point, without spin. A cell counts as relaxed if no force is over 0.15 eV/Å. A learned potential proposes how the ions follow a strain or a field, and directions in which it slides are pinned. That can leave one cell's modulus a fifth too high. The moduli are Voigt's averages, an upper bound. Neighbours are counted within 1.32 times the cation's usual distance to its three nearest anions, and their means are over the cations. The mean bond length averages each kind of bond's median. The formation energy is from the elements' crystals and molecules, whose runs had their own cutoff and k-meshes, with no correction. The electrons' responses are plain r²SCAN's. The spectrum is of independent electrons on a finer mesh, with the empty bands raised by HSE06's shift. Tauc's line is fitted where α is 30,000 to 200,000 per cm, and no gap is given where it ends well below the cells' lowest transitions. The index is at 633 nm, from ε∞ in a finite field, with that spectrum's dispersion.", "check_against_measurements": {"summary": "Against measurements on dense films and bulk glasses of oxides and oxynitrides, this method's mean error, and its root-mean-square error in a change, were: density 1% low and 5% (45 cases); Young's modulus 18% low and 21% (29 cases); index 1% high and 3% (34 cases); dielectric constant κ 3% low and 37% (76 cases); Tauc gap 13% low and 23% (31 cases, and 1 with no value). Over amorphous materials of all sorts, they were 1% high and 2% for 50 bond lengths, and 1% high and 13% for 53 coordination numbers. No formation energy or thermal conductivity was compared.", "properties": {"density": {"bar": "met", "least_change_taken_as_resolved": "12%"}, "Young's modulus": {"bar": "missed, with an error in a change of 21% (23% among films), against a bar of 11% and 64% for predicting no change", "least_change_taken_as_resolved": "26%"}, "refractive index": {"bar": "missed, with an error in a change of 4.1% among films, against a bar of 3.5% and 19% for predicting no change", "least_change_taken_as_resolved": "7%"}, "dielectric constant κ": {"bar": "missed, with an error in a change of 37% (45% among films), against a bar of 15% and 90% for predicting no change", "least_change_taken_as_resolved": "57%"}, "Tauc gap": {"bar": "missed, with an error in a change of 23%, against a bar of 9% and 39% for predicting no change", "least_change_taken_as_resolved": "26%"}, "mean bond length": {"bar": "missed, with an error in a change of 2.7% among films, against a bar of 2% and 22% for predicting no change", "least_change_taken_as_resolved": "4%"}, "mean coordination number": {"bar": "missed, with an error in a change of 13% (15% among films), against a bar of 10% and 69% for predicting no change", "least_change_taken_as_resolved": "17%"}}}, "atoms_in_the_cell": {"Al": 22, "O": 63, "Si": 15}, "density_g_per_cm3": 2.653, "youngs_modulus_gpa": 95.866, "mean_coordination": 4.162, "mean_bond_length_angstrom": 1.72, "formation_energy_ev_per_atom": -3.053, "static_dielectric_constant": 5.847, "refractive_index": 1.571, "tauc_gap_ev": 6.088, "bulk_modulus_gpa": 63.151, "shear_modulus_gpa": 38.439, "electronic_dielectric_constant": 2.435, "hse06_gap_between_levels_at_gamma_ev": 5.48, "failures": [], "structure_from_the_learned_potential": {"cubic_cell_side_angstrom": 10.831, "positions_angstrom": {"Al": [[4.724, 3.959, 7.585], [6.812, 8.005, 6.265], [6.639, 8.217, 1.434], [7.421, 0.292, 5.549], [3.963, 7.693, 4.911], [9.573, 3.809, 10.792], [2.041, 2.34, 3.87], [9.287, 2.087, 7.34], [3.006, 0.759, 1.167], [5.113, 10.239, 6.668], [2.624, 5.916, 1.005], [7.603, 5.554, 0.644], [10.166, 2.638, 4.926], [10.362, 4.82, 7.678], [7.198, 2.244, 10.811], [5.661, 2.117, 2.201], [1.405, 8.395, 10.023], [4.296, 10.805, 3.902], [0.065, 6.515, 0.692], [6.529, 6.37, 3.515], [8.533, 1.198, 2.649], [10.807, 8.163, 4.544]], "O": [[6.239, 2.738, 3.724], [4.254, 3.94, 9.247], [1.065, 5.708, 1.95], [5.164, 8.517, 5.981], [7.849, 10.778, 3.696], [9.478, 8.612, 3.52], [1.884, 10.027, 9.583], [10.807, 6.431, 4.151], [1.008, 9.59, 4.33], [7.801, 9.28, 5.545], [10.778, 8.045, 6.274], [6.263, 1.325, 9.665], [0.658, 3.733, 3.971], [1.63, 6.709, 10.566], [0.674, 1.458, 4.869], [3.813, 10.117, 7.738], [2.726, 9.858, 1.332], [4.408, 0.888, 2.404], [0.881, 5.813, 7.288], [9.396, 5.719, 0.706], [2.851, 0.659, 4.633], [8.857, 2.711, 3.638], [3.962, 9.015, 3.585], [10.13, 0.841, 2.24], [7.722, 3.978, 5.57], [10.76, 8.324, 0.325], [8.1, 8.682, 0.688], [1.476, 10.544, 6.796], [3.757, 4.541, 6.225], [7.546, 4.991, 3.195], [2.435, 5.635, 4.088], [3.332, 1.85, 10.731], [10.226, 4.275, 9.272], [10.16, 3.45, 6.529], [0.564, 1.044, 10.817], [3.41, 7.254, 1.736], [7.191, 6.2, 9.913], [1.757, 8.194, 8.17], [5.45, 3.038, 0.734], [3.275, 4.392, 0.783], [6.89, 8.231, 3.303], [10.403, 1.218, 8.303], [7.083, 7.864, 7.911], [8.877, 1.294, 5.793], [7.813, 3.865, 0.331], [5.21, 2.288, 7.306], [10.686, 3.293, 1.219], [2.534, 7.54, 5.851], [9.483, 10.232, 9.901], [6.655, 0.162, 7.259], [5.218, 9.115, 1.224], [6.083, 5.072, 7.379], [6.459, 6.489, 1.649], [9.283, 7.674, 9.274], [1.774, 1.67, 2.209], [4.813, 6.104, 4.261], [7.182, 6.514, 5.395], [7.195, 1.423, 1.581], [9.009, 1.934, 10.438], [3.495, 3.346, 3.9], [5.562, 0.137, 5.082], [7.766, 2.52, 7.984], [8.615, 5.729, 7.518]], "Si": [[3.68, 4.768, 4.662], [8.088, 9.171, 3.919], [10.107, 0.893, 9.825], [2.273, 9.854, 8.031], [6.43, 1.63, 8.112], [9.3, 8.775, 10.488], [1.421, 0.006, 5.204], [4.043, 3.303, 10.696], [7.353, 5.24, 6.487], [0.306, 1.781, 1.411], [0.936, 5.327, 3.569], [7.991, 6.845, 8.728], [3.791, 8.785, 1.88], [1.251, 7.293, 6.829], [7.531, 3.628, 4.0]]}}, "structure_relaxed_by_dft": {"cubic_cell_side_angstrom": 10.819, "positions_angstrom": {"Al": [[4.716, 3.958, 7.571], [6.815, 7.994, 6.251], [6.619, 8.21, 1.425], [7.417, 0.293, 5.543], [3.965, 7.69, 4.91], [9.563, 3.811, 10.792], [2.044, 2.333, 3.877], [9.281, 2.09, 7.326], [2.997, 0.752, 1.172], [5.116, 10.226, 6.665], [2.623, 5.913, 1.005], [7.594, 5.547, 0.652], [10.158, 2.635, 4.915], [10.37, 4.806, 7.673], [7.188, 2.243, 10.801], [5.653, 2.104, 2.195], [1.396, 8.392, 10.012], [4.297, 10.797, 3.904], [0.066, 6.515, 0.703], [6.519, 6.362, 3.505], [8.528, 1.195, 2.641], [10.78, 8.144, 4.532]], "O": [[6.235, 2.733, 3.711], [4.25, 3.93, 9.235], [1.065, 5.702, 1.948], [5.169, 8.511, 5.976], [7.838, 10.771, 3.688], [9.46, 8.595, 3.497], [1.876, 10.027, 9.579], [10.769, 6.41, 4.148], [0.998, 9.567, 4.317], [7.799, 9.271, 5.534], [10.755, 8.029, 6.263], [6.26, 1.324, 9.653], [0.656, 3.72, 3.966], [1.628, 6.714, 10.561], [0.67, 1.454, 4.861], [3.801, 10.111, 7.716], [2.701, 9.843, 1.348], [4.401, 0.88, 2.402], [0.892, 5.805, 7.276], [9.388, 5.709, 0.714], [2.847, 0.65, 4.628], [8.855, 2.707, 3.622], [3.964, 9.012, 3.591], [10.123, 0.82, 2.234], [7.721, 3.971, 5.555], [10.744, 8.32, 0.336], [8.078, 8.676, 0.679], [1.454, 10.532, 6.786], [3.732, 4.549, 6.234], [7.549, 4.991, 3.18], [2.423, 5.633, 4.089], [3.325, 1.842, 10.723], [10.215, 4.279, 9.272], [10.154, 3.449, 6.519], [0.571, 1.054, 10.805], [3.407, 7.241, 1.755], [7.2, 6.185, 9.904], [1.738, 8.192, 8.167], [5.445, 3.032, 0.734], [3.266, 4.384, 0.791], [6.869, 8.223, 3.293], [10.398, 1.226, 8.29], [7.092, 7.846, 7.895], [8.868, 1.3, 5.78], [7.804, 3.858, 0.343], [5.211, 2.29, 7.285], [10.666, 3.286, 1.235], [2.538, 7.547, 5.852], [9.482, 10.222, 9.881], [6.658, 0.16, 7.256], [5.201, 9.116, 1.223], [6.08, 5.062, 7.361], [6.44, 6.483, 1.64], [9.289, 7.663, 9.263], [1.779, 1.666, 2.213], [4.806, 6.098, 4.264], [7.182, 6.505, 5.377], [7.185, 1.41, 1.576], [8.998, 1.935, 10.427], [3.493, 3.342, 3.905], [5.567, 0.14, 5.077], [7.763, 2.529, 7.97], [8.618, 5.712, 7.507]], "Si": [[3.669, 4.77, 4.667], [8.073, 9.162, 3.905], [10.101, 0.898, 9.813], [2.26, 9.852, 8.021], [6.429, 1.631, 8.099], [9.289, 8.77, 10.476], [1.41, 10.819, 5.192], [4.035, 3.297, 10.687], [7.354, 5.233, 6.473], [0.311, 1.775, 1.42], [0.926, 5.315, 3.564], [7.998, 6.828, 8.714], [3.779, 8.776, 1.89], [1.251, 7.29, 6.82], [7.53, 3.625, 3.984]]}}, "run_times": ["melt and quench on the learned potential PET-MAD-S 1.6 (with VASP's single points, to correct its pressure), 4 runs (100 atoms): 6,080 to 8,054 s each on 4 vCPUs (AMD EPYC).", "r²SCAN+rVV10 relaxation in VASP, 6 runs (97 to 100 atoms): 155 to 364 s each on 16 vCPUs (AMD EPYC, Intel Xeon).", "r²SCAN response to a field in VASP, 4 runs (97 to 100 atoms): 439 to 1,642 s each on 16 vCPUs (AMD EPYC, Intel Xeon).", "r²SCAN+rVV10 force constants in VASP, 4 runs (97 to 100 atoms): 349 to 733 s each on 16 vCPUs (AMD EPYC).", "r²SCAN+rVV10 elastic constants in VASP, 6 runs (97 to 100 atoms): 532 to 925 s each on 16 vCPUs (AMD EPYC, Intel Xeon).", "HSE06 levels in VASP, 4 runs (97 to 100 atoms): 79 to 118 s each on 16 vCPUs (AMD EPYC, Intel Xeon).", "r²SCAN optical spectrum in VASP, 4 runs (97 to 100 atoms): 299 to 485 s each on 16 vCPUs (AMD EPYC).", "melt and quench on the learned potential PET-MAD-S 1.6, 2 runs (97 atoms): 4,345 to 4,425 s each on 4 vCPUs (Intel Xeon)."]}